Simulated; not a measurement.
{"formula": "VNiGa2", "space_group": "P4/mmm", "property": "plasma frequency and Fermi velocity", "method": {"name": "r²SCAN", "program": "The DFT code and BoltzTraP2 26.3.1", "known_error": "In our tests on 28 metals, its plasma frequencies missed the measured ones by 13% in the median and were mostly too high, most of all in the magnets Fe and FeSn, at 1.7 and 2.6 times the measured."}, "notes": ["BoltzTraP2 interpolated the bands from 192 irreducible k-points. The sums over the Fermi surface are at 300 K, without spin–orbit coupling. The plasma frequency is Drude's, unscreened. All electrons are taken to have one mean free path λ, which isn't calculated. Correlations that make electrons heavier are left out.", "These are the figures of the magnetic order that is given, and can change much with that order.", "The remaining notes are on the crystal's structure and ground state.", "r²SCAN can give a metal moments that are too large, or that the real one lacks, and can choose the wrong order."], "values": {"plasma_frequency_eV": 2.97, "rms_fermi_velocity_1e5_m_per_s": 2.9, "resistivity_times_mean_free_path_1e-16_ohm_m2": 18.5}, "structure": {"cell": {"a": 3.8, "c": 3.595}, "sites": [["V", "1a", 0, 0, 0], ["Ni", "1c", 0.5, 0.5, 0], ["Ga", "2e", 0, 0.5, 0.5]], "relaxed_in": "r²SCAN", "starting_structure": "a calculated one from the Alexandria database"}, "ground_state": {"method": "r²SCAN", "program": "dft", "energy_above_hull_meV_per_atom": 85, "magnetic_order": "antiferromagnetic"}, "notes_on_the_results": {"notes": ["On their own k-mesh, these sums have 0.52 states per eV and atom at the Fermi level.", "The resistivity times λ is 22.2 × 10⁻¹⁶ Ω m² in the ab plane and 13.8 along c, with a harmonic mean of 18.5."]}, "run_times": {"this_property": ["r²SCAN single point with band energies, 3 runs (8 atoms, 1,944 k-points, spin-polarised): from 11 s (bands at 84 k-points) to 33 s (bands at 320 k-points) on 16 vCPUs (Intel Xeon), summing to 73 s.", "BoltzTraP2, band interpolation and Boltzmann transport, 2 runs (8 atoms, 16 bands): 4 s (84 irreducible k-points) and 4 s (192 irreducible k-points) on 4 vCPUs (AMD EPYC).", "Together these used 20 vCPU-minutes."]}}